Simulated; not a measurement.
{"formula": "Sn5AsTe4", "space_group": "I4", "property": "relaxed structure and formation energy", "method": {"name": "r²SCAN+rVV10", "program": "dft"}, "notes": ["A learned potential took the relaxation's first steps, and DFT finished it. No distortion of lower symmetry was looked for, except any that an order of spins or orbitals brings, so the crystal may be unstable against one.", "The values with spin–orbit coupling rest on a further run, with no atom moved. All the others leave it out.", "The hull is built from a list of measured and predicted phases of these elements, in the same method. Most of those were relaxed by a learned potential and then loosely by DFT, which in a few left the potential's cell as it was.", "The states at the Fermi level are averaged over about 0.1 eV.", "A label such as Sn1 counts that element's sites, in the structure's order.", "The formation energy is relative to grey Sn, grey As and trigonal Te.", "Our list of phases has no other structure of this formula, so none was compared."], "values": {"formation_energy_eV_per_atom": -0.219, "energy_above_hull_meV_per_atom": 26, "cohesive_energy_eV_per_atom": 3.26, "band_gap_eV": 0.0, "states_at_fermi_level_per_eV_per_atom": 0.35, "unenhanced_sommerfeld_coefficient_mJ_per_K2_per_mol_of_atoms": 0.83, "density_g_per_cm3": 6.54, "volume_Å3_per_atom": 29.95, "magnetic_order": "none", "formation_energy_with_spin_orbit_eV_per_atom": -0.21, "band_gap_with_spin_orbit_eV": 0.0, "states_at_fermi_level_with_spin_orbit_per_eV_per_atom": 0.36, "dimensions_of_bonding": 3, "is_polar": true, "nearest_neighbours_Å": {"Sn–As": 2.79, "Sn–Te": 3.05}, "neighbours": {"Sn1": "2 As at 2.79 and 3.45 Å and 4 Te at 3.11 Å", "Sn2": "1 As at 2.89 Å and 5 Te at 3.05 to 3.26 Å [SnAsTe₅ octahedron, angles 85 to 96°]", "As": "6 Sn (1 at 2.79, 4 at 2.89 and 1 at 3.45 Å)", "Te": "6 Sn at 3.05 to 3.26 Å"}, "lowest_mixture_of_other_formulas": [{"formula": "SnTe", "space_group": "Fm-3m", "share_of_atoms": 0.8, "formation_energy_eV_per_atom": -0.283, "structure_is_from": "the Materials Project"}, {"formula": "SnAs", "space_group": "I4mm", "share_of_atoms": 0.2, "formation_energy_eV_per_atom": -0.094, "structure_is_by_analogy": true}], "energy_above_that_mixture_meV_per_atom": 26}, "structure": {"cell": {"a": 9.792, "c": 6.248}, "sites": [["Sn", "2a", 0, 0, 0], ["Sn", "8c", 0.0955, 0.2787, 0.4648], ["As", "2a", 0, 0, 0.4471], ["Te", "8c", 0.0956, 0.3016, 0.9515]], "relaxed_in": "r²SCAN+rVV10", "before_relaxation": {"source": "a calculated one from the Alexandria database", "space_group": "I4", "cell": {"a": 9.901, "c": 6.32}, "sites": [["Sn", "2a", 0, 0, 0], ["Sn", "8c", 0.0963, 0.2783, 0.463], ["As", "2a", 0, 0, 0.4484], ["Te", "8c", 0.0954, 0.3016, 0.9518]]}}, "notes_on_the_results": {"notes": ["Through its 2 As and 4 Te, Sn1 shares edges with 12 Sn, and corners with 6 Sn (Sn–Te/As–Sn 171 to 180°). Through its 1 As and 5 Te, Sn2 shares edges with 12 Sn, and corners with 6 Sn (Sn–As/Te–Sn 171 to 176°).", "No moments survive from a start with parallel spins."], "on_the_method": {"known_error": "On compounds with a large volume per atom in our tests, it missed measured formation enthalpies by 0.06 eV per atom and volumes by 1.7% on average. Its competing phases and elements may have used any of our builds. Put on one zero, their energies agreed within 0.13 meV per atom in nine of ten, but about one magnetic run in fifty ended in another state."}}, "run_times": {"relaxation_and_ground_state": ["The learned potential PET-MAD, first guess at the structure, which DFT may not use (10 atoms): 14 s on 4 vCPUs (Intel Xeon).", "r²SCAN+rVV10 single point, 2 runs (10 atoms): 21 s (108 k-points, light settings) and 26 s (32 k-points, spin-polarised) on 4 vCPUs (Intel Xeon).", "r²SCAN+rVV10 single point, 2 runs (10 atoms): 9 s (108 k-points, spin-polarised, light settings) and 11 s (320 k-points) on 16 vCPUs (Intel Xeon).", "r²SCAN+rVV10 relaxation (10 atoms, 160 k-points, 6 steps): 28 s on 16 vCPUs (Intel Xeon).", "r²SCAN+rVV10 single point with band energies (10 atoms, 160 k-points, bands at 112 k-points): 30 s on 16 vCPUs (Intel Xeon).", "r²SCAN+rVV10 single point with density of states (10 atoms, 81 k-points, 648-point k-mesh for the density of states): 21 s on 16 vCPUs (Intel Xeon).", "r²SCAN+rVV10+SOC single point with density of states (10 atoms, 81 k-points, 648-point k-mesh for the density of states): 78 s on 16 vCPUs (Intel Xeon).", "Together these used 51 vCPU-minutes."]}}